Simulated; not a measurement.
{"formula": "K2LaPaSe4", "space_group": "P2/m", "property": "relaxed structure and formation energy", "method": {"name": "r²SCAN+rVV10", "program": "dft", "known_error": "On compounds of Pa to Cm in our tests, with or without rVV10, it missed over 50 measured formation enthalpies by 0.07 to 0.08 eV per atom and 147 volumes by 2.2% on average. Its competing phases and elements may have used any of our builds. Put on one zero, their energies agreed within 0.13 meV per atom in nine of ten, but about one magnetic run in fifty ended in another state."}, "notes": ["A learned potential took the relaxation's first steps, and DFT finished it. No distortion of lower symmetry was looked for, except any that an order of spins or orbitals brings, so the crystal may be unstable against one.", "The values with spin–orbit coupling rest on a further run, with no atom moved and the spins started along c. All the others leave it out. With Pa to Cm we haven't tested the coupling's effect on the formation energy against measurement, and it can differ much between functionals and between programs.", "The hull is built from a list of measured and predicted phases of these elements, in the same method. Most of those were relaxed by a learned potential and then loosely by DFT, which in a few left the potential's cell as it was.", "In our tests the cohesive energies of Th to Cm missed by up to 1 eV per atom.", "The states at the Fermi level are averaged over about 0.1 eV.", "A label such as K1 counts that element's sites, in the structure's order.", "The formation energy is relative to bcc K, double hcp La, tetragonal Pa and trigonal Se.", "Our list of phases has no other structure of this formula, so none was compared.", "Few compounds of Pa have been made, so a missing competing phase is likelier than usual.", "A partly filled 5f shell has several states in r²SCAN, and a calculation can end in one that is up to 0.1 eV per atom above the lowest, with another gap and another ranking of the magnetic orders.", "The moments on protactinium are the spins alone, without the orbital moment, which opposes the spin and is usually as large or larger. The real moments on protactinium, and their order, may be quite different, or they may vanish.", "Protactinium has no stable isotope, so this crystal is radioactive.", "r²SCAN puts the filled 5f levels of protactinium too high and the empty ones too low, which can close a gap, and then makes its magnetic order unreliable.", "r²SCAN+rVV10 can give a metal moments that are too large, or that the real one lacks, and can choose the wrong order."], "caution": "Some of these results are doubtful; see the notes after them.", "structure": {"cell": {"a": 7.504, "b": 4.299, "c": 7.989, "beta": 108.1}, "sites": [["K", "1a", 0, 0, 0], ["K", "1e", 0.5, 0.5, 0], ["La", "1f", 0, 0.5, 0.5], ["Pa", "1g", 0.5, 0, 0.5], ["Se", "2m", 0.2477, 0, 0.7179], ["Se", "2n", 0.2691, 0.5, 0.2852]], "relaxed_in": "r²SCAN+rVV10", "before_relaxation": {"source": "a calculated one from the Alexandria database", "space_group": "P2/m", "cell": {"a": 7.512, "b": 4.29, "c": 8.133, "beta": 107.62}, "sites": [["K", "1a", 0, 0, 0], ["K", "1e", 0.5, 0.5, 0], ["La", "1f", 0, 0.5, 0.5], ["Pa", "1g", 0.5, 0, 0.5], ["Se", "2m", 0.2502, 0, 0.714], ["Se", "2n", 0.273, 0.5, 0.2894]]}}, "values": {"formation_energy_eV_per_atom": -1.811, "energy_above_hull_meV_per_atom": 31, "cohesive_energy_eV_per_atom": 4.78, "band_gap_eV": 0.0, "states_at_fermi_level_per_eV_per_atom": 0.34, "unenhanced_sommerfeld_coefficient_mJ_per_K2_per_mol_of_atoms": 0.81, "density_g_per_cm3": 5.18, "volume_Å3_per_atom": 30.62, "magnetic_order": "ferromagnetic", "kind_of_order_is_decided_in_this_method": false, "net_moment_μB_per_formula_unit": 1.98, "formation_energy_with_spin_orbit_eV_per_atom": -1.804, "band_gap_with_spin_orbit_eV": 0.0, "states_at_fermi_level_with_spin_orbit_per_eV_per_atom": 0.49, "dimensions_of_bonding": 3, "is_polar": false, "nearest_neighbours_Å": {"Pa–Se": 2.94, "La–Se": 3.02, "K–Se": 3.26}, "neighbours": {"K1": "6 Se (4 at 3.32 and 2 at 3.34 Å) [KSe₆ octahedron, angles 81 to 99°]", "K2": "6 Se at 3.26 Å [KSe₆ octahedron, angles 81 to 99°]", "La": "6 Se (4 at 3.02 and 2 at 3.03 Å) [LaSe₆ octahedron, angles 86 to 94°]", "Pa": "6 Se (2 at 2.94 and 4 at 2.95 Å) [PaSe₆ octahedron, angles 87 to 93°]", "Se1": "1 Pa at 2.94 Å, 2 La at 3.02 Å and 3 K (2 at 3.26 and 1 at 3.34 Å)", "Se2": "2 Pa at 2.95 Å, 1 La at 3.03 Å and 3 K (1 at 3.26 and 2 at 3.32 Å)"}, "lowest_mixture_of_other_formulas": [{"formula": "KLaSe2", "space_group": "R-3m", "share_of_atoms": 0.5, "formation_energy_eV_per_atom": -2.097, "structure_is_by_analogy": true}, {"formula": "K2PaSe3", "space_group": "C2/m", "share_of_atoms": 0.375, "formation_energy_eV_per_atom": -1.662, "structure_is_from": "Alexandria"}, {"formula": "PaSe", "space_group": "C2/m", "share_of_atoms": 0.125, "formation_energy_eV_per_atom": -1.358, "structure_is_by_analogy": true}], "energy_above_that_mixture_meV_per_atom": 31}, "notes_on_the_results": {"notes": ["Through its 6 Se, La shares edges with 2 La and 4 Pa. Through its 6 Se, Pa shares edges with 4 La and 2 Pa. That count leaves out K.", "The magnetic order is undecided, since the states that were compared may fill their orbitals differently."]}, "run_times": {"relaxation_and_ground_state": ["The learned potential PET-MAD, first guess at the structure, which DFT may not use (8 atoms): 18 s on 4 vCPUs (Intel Xeon).", "r²SCAN+rVV10 single point, 2 runs (8 atoms): 17 s (140 k-points, light settings) and 29 s (36 k-points, spin-polarised) on 4 vCPUs (Intel Xeon).", "r²SCAN+rVV10 single point, 11 runs (spin-polarised): from 11 s (8 atoms, 128 k-points, light settings) to 52 s (16 atoms, 192 k-points) on 16 vCPUs (Intel Xeon), summing to 3.9 min.", "r²SCAN+rVV10 relaxation, 2 runs (spin-polarised): 23 s (8 atoms, 168 k-points, 5 steps) and 25 s (16 atoms, 84 k-points, 3 steps) on 16 vCPUs (Intel Xeon).", "r²SCAN+rVV10 relaxation (16 atoms, 84 k-points, spin-polarised, 3 steps): 8.1 min on 32 vCPUs (Intel Xeon).", "r²SCAN+rVV10 single point, 2 runs (16 atoms, 192 k-points, spin-polarised): 13 to 14 min each on 16 vCPUs (Intel Xeon).", "r²SCAN+rVV10 single point with band energies, 3 runs (8 atoms, 360 k-points, spin-polarised): from 36 s (bands at 11 k-points) to 56 s (bands at 21 k-points) on 16 vCPUs (Intel Xeon), summing to 2.3 min.", "r²SCAN+rVV10 single point with density of states (8 atoms, 80 k-points, 640-point k-mesh for the density of states, spin-polarised): 17 s on 16 vCPUs (Intel Xeon).", "r²SCAN+rVV10+SOC single point with density of states (8 atoms, 80 k-points, 640-point k-mesh for the density of states): 50 s on 16 vCPUs (Intel Xeon).", "Together these used 14 vCPU-hours."]}}